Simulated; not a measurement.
{"formula": "Pd8Si2Se", "space_group": "C2/m", "property": "Bader charges", "method": {"name": "r²SCAN, with Bader's analysis of the density", "program": "our DFT code", "known_error": "In our tests on over 100 crystals, our DFT code's and VASP's mean charges of an element differed by 0.01 e in the median, and by about 0.3 e at most, in perchlorates, where our DFT code's match a calculation with all the electrons."}, "notes": ["Sites are numbered by element in the order of the structure's list, and are given only where an element's atoms differ by 0.05 e or more.", "A Bader charge is not an oxidation state: in a salt it's usually smaller, and in an alloy it also counts how the atoms share the space.", "Our own script averages the atoms' charges, and gives any maximum of the density on a bond between two like atoms of a non-metal or metalloid to those atoms.", "Electrons between the atoms, as in an electride, count as an atom's unless the density has a maximum there."], "structure": {"cell": {"a": 14.865, "b": 3.9, "c": 6.012, "beta": 108.51}, "sites": [["Pd", "4i", 0.0938, 0, 0.4701], ["Pd", "4i", 0.1751, 0, 0.964], ["Pd", "4i", 0.2948, 0, 0.6798], ["Pd", "4i", 0.4639, 0, 0.2403], ["Si", "4i", 0.3151, 0, 0.3051], ["Se", "2a", 0, 0, 0]], "relaxed_in": "r²SCAN", "starting_structure": "a calculated one from the Alexandria database"}, "values": {"mean_charges_e": {"Pd": -0.22, "Si": 1.0, "Se": -0.22}, "charges_of_unlike_sites_e": {"Pd1": -0.18, "Pd2": -0.26, "Pd3": -0.28, "Pd4": -0.17}, "mean_basin_volumes_Å3": {"Pd": 16.0, "Si": 9.6, "Se": 17.6}}, "ground_state": {"method": "r²SCAN", "program": "our DFT code", "energy_above_hull_meV_per_atom": 25, "magnetic_order": "none"}, "run_times": {"this_property": ["Our DFT code, r²SCAN single point with Bader charges (11 atoms, 560 k-points): 24 s on 16 vCPUs (Intel Xeon)."]}}